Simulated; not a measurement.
{"formula": "Ti2Co6B", "space_group": "Fm-3m", "property": "relaxed structure and formation energy", "method": {"name": "r²SCAN", "program": "dft", "known_error": "On magnetic metals in our tests, it missed measured formation enthalpies by 0.08 eV per atom and volumes by 2% on average. Its competing phases and elements may have used any of our builds. Put on one zero, their energies agreed within 0.13 meV per atom in nine of ten, but about one magnetic run in fifty ended in another state."}, "notes": ["A learned potential took the relaxation's first steps, and DFT finished it. No distortion of lower symmetry was looked for, except any that an order of spins or orbitals brings, so the crystal may be unstable against one.", "The hull is built from a list of measured and predicted phases of these elements, in the same method. Most of those were relaxed by a learned potential and then loosely by DFT, which in a few left the potential's cell as it was.", "In our tests the cohesive energies of 22 transition metals missed by 0.4 eV per atom on average, and a compound carries its elements' errors in proportion.", "The states at the Fermi level are averaged over about 0.1 eV.", "The formation energy is relative to ω-Ti (lower in r²SCAN than its usual form), ferromagnetic fcc Co (lower in r²SCAN than its usual form) and α-rhombohedral B.", "Our list of phases has no other structure of this formula, so none was compared.", "r²SCAN puts the magnetic metals Cr, Fe and Co too low in energy beside many of their compounds, so one that has been made can seem unstable, most of all where that element is among its competing phases. In our tests, the formation energies of CoSb, Co₂P, Zr₂Co, HfCo₂, FeGe, FeSi and Cr₃Si lay about 0.1 to 0.2 eV per atom above measured ones, but those of Pt's alloys with Cr or Fe (CrPt₃, FePt, FePt₃ and Fe₃Pt) lay about as far below.", "r²SCAN can give a metal moments that are too large, or that the real one lacks, and can choose the wrong order."], "structure": {"cell": {"a": 7.291}, "sites": [["Ti", "8c", 0.25, 0.25, 0.25], ["Co", "24e", 0.2618, 0, 0], ["B", "4a", 0, 0, 0]], "relaxed_in": "r²SCAN", "before_relaxation": {"source": "a calculated one from the Open Quantum Materials Database", "space_group": "Fm-3m", "cell": {"a": 7.341}, "sites": [["Ti", "8c", 0.25, 0.25, 0.25], ["Co", "24e", 0.2621, 0, 0], ["B", "4a", 0, 0, 0]]}}, "values": {"formation_energy_eV_per_atom": -0.272, "energy_above_hull_meV_per_atom": 50, "cohesive_energy_eV_per_atom": 5.15, "band_gap_eV": 0.0, "states_at_fermi_level_per_eV_per_atom": 0.25, "unenhanced_sommerfeld_coefficient_mJ_per_K2_per_mol_of_atoms": 0.59, "density_g_per_cm3": 7.89, "volume_Å3_per_atom": 10.76, "magnetic_order": "ferrimagnetic", "kind_of_order_is_decided_in_this_method": true, "net_moment_μB_per_formula_unit": 2.93, "dimensions_of_bonding": 3, "is_polar": false, "nearest_neighbours_Å": {"Co–B": 1.91, "Ti–Co": 2.58}, "neighbours": {"Ti": "12 Co at 2.58 Å [cuboctahedron]", "Co": "1 B at 1.91 Å, 8 Co (4 at 2.46 and 4 at 2.70 Å) and 4 Ti at 2.58 Å", "B": "6 Co at 1.91 Å [BCo₆ octahedron]"}, "shortest_distances_of_other_pairs_Å": {"Ti–Ti": 3.65}, "lowest_mixture_of_other_formulas": [{"formula": "Co", "share_of_atoms": 0.5}, {"formula": "TiCo", "space_group": "Pm-3m", "share_of_atoms": 0.333, "formation_energy_eV_per_atom": -0.408, "structure_is_from": "the Materials Project"}, {"formula": "TiB2", "space_group": "P6/mmm", "share_of_atoms": 0.167, "formation_energy_eV_per_atom": -1.115, "structure_is_from": "the Materials Project"}], "energy_above_that_mixture_meV_per_atom": 50}, "notes_on_the_results": {"notes": ["The relaxed crystal is itself among the listed phases, one built by analogy with a form of Ti₂Rh₆B.", "Its electrons could fill whole bands, but these overlap the next by at least 0.74 eV."]}, "run_times": {"relaxation_and_ground_state": ["The learned potential PET-OMat, first guess at the structure, which DFT may not use (9 atoms): 9 s on 4 vCPUs (Intel Xeon).", "r²SCAN single point, 3 runs (9 atoms, spin-polarised): from 19 s (5×5×5 k-mesh) to 5.8 min (7×7×7 k-mesh, light settings) on 4 vCPUs (Intel Xeon), summing to 6.6 min.", "r²SCAN relaxation (9 atoms, 7×7×7 k-mesh, spin-polarised, 5 steps): 25 s on 4 vCPUs (Intel Xeon).", "r²SCAN single point, 20 runs: from 7 s (9 atoms, 7×7×7 k-mesh, light settings) to 1.8 min (9 atoms, 7×7×7 k-mesh, spin-polarised, light settings) on 4 vCPUs (Intel Xeon), summing to 11 min.", "r²SCAN single point, 4 runs (18 atoms, spin-polarised, light settings): from 12 s (256 k-points) to 34 s (216 k-points) on 16 vCPUs (Intel Xeon), summing to 77 s.", "r²SCAN single point with band energies (9 atoms, 1,024 k-points, bands at 96 k-points, spin-polarised): 12 s on 16 vCPUs (Intel Xeon).", "Together these used 96 vCPU-minutes."]}}